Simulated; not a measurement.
{"fragment": "NH2", "formula": "H2N", "covered_by": "NH*, 6 in the cell, or 6.0 a nm²", "face": "Rh(111)", "about": "Part of a network of reactions for the thermal atomic layer deposition of Rh on itself. The slab was cut from the crystal at rev-vdW-DF2's lattice (a = 3.811 Å), and is 6.6 Å thick, with its lowest 50% of atoms held. In rev-vdW-DF2's tests of this slab with Cl, CO and an adatom, a finer k-mesh than the energies' moved an energy of adsorption by up to 0.01 eV (0.6%), a wider cell (where the site was the same) by 0.04 eV (2.1%), and more held layers by 0.06 eV (3.0%), where the percentages are of those energies' mean size. The clean slab has no moment in rev-vdW-DF2, but r²SCAN+rVV10 has a magnetic state that is 3 meV an atom lower, which isn't used.", "method": "Plane-wave PAW DFT in our DFT code. rev-vdW-DF2 made the structures and vibrations, from starts that learned potentials proposed, and r²SCAN+rVV10, optB88-vdW and RPBE are single points on those structures. optB88-vdW is close kin to rev-vdW-DF2, so their agreement shows little. RPBE has no dispersion, so it binds large fragments too weakly, to the slab and to each other. A star marks what is adsorbed. Energies are electronic, with no zero-point energy unless they say so. PET-MAD ran with D3 dispersion. The slab is Rh64, with its lowest 32 atoms held, in a cell of 1.01 nm² by 22.5 Å, with a dipole correction. Its k-mesh is 2×2 shifted for structures and 3×3 shifted for energies, which are extrapolated from a Gaussian smearing of 0.2 eV. Each energy had a search for lower electronic states. rev-vdW-DF2's also tested for a magnet, and the other methods have spin only where it found one. In a bond or a structure the slab's atoms are marked (s) and the layer's (l), and z is from the slab's highest atom under the layer alone. Atoms count as bonded within 1.22 times the sum of their covalent radii plus 0.1 Å, and hollows of different stacking aren't told apart. Wavenumbers are with the slab held still, so by the reduced mass the stretch of a bond to one of its atoms is too low, by up to about half where that atom is much the lighter. The layer is held still too, so the stretch of a heavy atom's bond to one of its light atoms can be several times too low. The layer's copies are spectators, and whatever the equation names is added to them. Every structure has that same count, which stay whole on the slab but are arranged anew, and its energy is taken against the layer alone, as its own search arranged it, which needn't be the lowest way. What is added can squeeze the spectators into the rest of a small cell, which can cost more than on a wide face at this coverage. Only a metal atom that is added, bare or in a complex, may bond to spectators, and not if one of its ligands is their like. Any other bond to one counts as another species, and so as another step. Whether such a layer would form, or last at a process's temperature, isn't tested here.", "the_layer_alone_in_rev-vdW-DF2": {"copies_by_their_bonds": {"N to 3 Rh": 6}}, "known_errors": ["Against 9 binding energies of H, O and small molecules on Ru, Rh and Ir, derived from measurements, the mean absolute error was 0.33 eV (29% of the mean size) in rev-vdW-DF2, 0.49 (43%) in r²SCAN+rVV10, 0.33 (29%) in optB88-vdW and 0.29 (25%) in RPBE. In rev-vdW-DF2, all of them were too strong. RPBE's error is mostly that of NH₃ and two alkanes, which it binds too weakly or not at all. In rev-vdW-DF2, 7 differences between them of over 0.2 eV (0.61 on average) were 25% off, and 100% had the right sign. So rev-vdW-DF2 missed our pass mark (0.2 eV and 25%, with differences under 50% off and 85% right in sign). Trends between faces are barely tested. No measured case had a halogen, a precursor or a large ligand, or was on Mo or a compound.", "That check is of clean faces. Among spectators only two values were checked, water's binding among O on Ru and CO's barrier to burning among O on Rh (with 0.44 of a layer, against the measured 0.5), and the mean absolute error was 0.18 eV (20% of the mean size) in rev-vdW-DF2, 0.33 (37%) in r²SCAN+rVV10, 0.18 (21%) in optB88-vdW and 0.27 (30%) in RPBE. These are too few for a pass.", "A lower arrangement may exist. A fragment that is no step's reactant has seldom had such a start.", "Of 161 random states and tops on covered faces, a search twice as long from another seed found one lower by over 0.1 eV for 29 (18%), by 1.12 eV at most, and only a higher one for 25. It found one for 1 of the 2 that had none.", "In 14 random cases with no spin in the narrower cells, VASP's r²SCAN+rVV10 gave the saddles' heights over their two ends within 0.008 eV of this program's on average (1.0% of their mean size), and 0.04 eV at worst."], "search": "The learned potential PET-MAD relaxed 56 starts, and then 32 changes to the lowest. Some were set aside, as a spectator broke up (2 starts). Another learned potential relaxed the lowest again. DFT relaxed 4 of the proposed structures.", "reaction": "NH3(g) → NH2* + 0.5 H2(g)", "its_energy_eV": {"covered": {"rev-vdW-DF2": -0.03, "r²SCAN+rVV10": -0.13, "optB88-vdW": -0.03, "RPBE": 0.59, "range": "0.72 eV, 369% of their mean size (0.10 eV without RPBE)", "signs": "differ, but only by RPBE's"}, "clean": {"rev-vdW-DF2": -0.48, "r²SCAN+rVV10": -0.57, "optB88-vdW": -0.48, "RPBE": 0.08}}, "rise_from_the_clean_face_eV": {"rev-vdW-DF2": 0.46, "r²SCAN+rVV10": 0.45, "optB88-vdW": 0.46, "RPBE": 0.51, "range": "0.06 eV, 13% of their mean size (0.01 eV without RPBE)", "signs": "agree"}, "in_rev-vdW-DF2": {"bonded": "N to 2 Rh", "bonded_on_the_clean_face": "N to 2 Rh", "bonds_to_the_slab_Å": {"N1–Rh(s)": [2.08, 2.08]}, "own_bonds_Å": {"N1–H2": 1.02, "N1–H3": 1.02}, "bader_charge_e": -0.27, "bader_charges_e": {"N1": -0.98, "H2": 0.35, "H3": 0.35}, "work_function_eV": {"the_layer_alone": 3.56, "with_it": 3.24}, "wavenumbers_cm-1": "221 305 462 640 669 678 1447 3331 3436", "to_the_nearest_spectators_Å": ["H3–N(l) 2.74", "H2–N(l) 2.81", "N1–N(l) 4.30"], "structure_Å": "N1 0.00 0.00 1.49; H2 0.07 0.84 2.08; H3 -0.04 -0.84 2.07; Rh(s) -1.30 0.12 -0.12; Rh(s) 1.29 -0.03 -0.14; N(l) -1.27 -3.10 1.13; N(l) 1.25 3.19 1.13; N(l) -4.04 -1.42 1.16"}, "run_times": ["a search for a fragment's layers with the learned potential PET-MAD (104 atoms): 1,187 s on 16 vCPUs (AMD EPYC).", "anneals by molecular dynamics, and relaxations with a learned potential, and not DFT (76 atoms): 93 s on one shared H100.", "relaxations with a learned potential, and not DFT, 2 runs (76 to 79 atoms): 1 s each on one shared H100.", "rev-vdW-DF2 relaxation of a slab in our DFT code, 8 runs (76 to 79 atoms): 37 to 54 s each on 16 vCPUs (AMD EPYC).", "rev-vdW-DF2 single point on a slab in our DFT code, with a search for lower electronic states, 3 runs (76 to 79 atoms): 19 to 335 s each on 16 vCPUs (AMD EPYC).", "a search for a fragment's poses with the learned potential PET-MAD (67 atoms): 59 s on 16 vCPUs (AMD EPYC).", "a search for a fragment's poses among spectators with the learned potential PET-MAD (79 atoms): 132 s on 16 vCPUs (AMD EPYC).", "r²SCAN+rVV10 single point on a slab in our DFT code, with a search for lower electronic states, 2 runs (76 to 79 atoms): 145 to 148 s each on 16 vCPUs (AMD EPYC).", "optB88-vdW single point on a slab in our DFT code, with a search for lower electronic states, 2 runs (76 to 79 atoms): 39 s each on 16 vCPUs (AMD EPYC).", "RPBE single point on a slab in our DFT code, with a search for lower electronic states, 2 runs (76 to 79 atoms): 29 to 32 s each on 16 vCPUs (AMD EPYC).", "rev-vdW-DF2 force constants of an adsorbate by finite differences in our DFT code (79 atoms): 181 s on 16 vCPUs (AMD EPYC)."]}